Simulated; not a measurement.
{"formula": "Y4Sc2C3S3", "space_group": "C2/c", "property": "electric field gradients and quadrupole couplings", "method": {"name": "r²SCAN", "program": "dft", "known_error": "In our tests on 74 crystals, 83 quadrupole couplings of various elements lay typically 10% from the measured ones, and within 25% four times in five, though small ones can be far off."}, "notes": ["The gradients are for atoms at rest. Vzz is the tensor's principal value of largest size. A coupling is the size of eQVzz/h, for the isotope's tabulated quadrupole moment Q (Stone, IAEA, INDC(NDS)-0833, 2021). A site's number counts its element's sites in the structure's order."], "caution": "The crystal's structure or ground state is in some doubt; see the notes after the results.", "values": {"sites": {"Y1": {"Vzz_1e21_V_per_m2": 1.61, "asymmetry": 0.59}, "Y2": {"Vzz_1e21_V_per_m2": 1.62, "asymmetry": 0.62}, "Sc": {"Vzz_1e21_V_per_m2": 1.11, "asymmetry": 0.27, "Vzz_axis": "at 78° to its shortest bond (to C)", "isotope": "45Sc", "quadrupole_coupling_size_MHz": 5.91, "highest_NQR_line_MHz": 1.26}, "C1": {"Vzz_1e21_V_per_m2": 0.72, "asymmetry": 0.04}, "C2": {"Vzz_1e21_V_per_m2": 0.37, "asymmetry": 0.41}, "S1": {"Vzz_1e21_V_per_m2": 2.11, "asymmetry": 0.54, "isotope": "33S", "quadrupole_coupling_size_MHz": 3.54, "highest_NQR_line_MHz": 1.85}, "S2": {"Vzz_1e21_V_per_m2": 1.92, "asymmetry": 0.57, "isotope": "33S", "quadrupole_coupling_size_MHz": 3.21, "highest_NQR_line_MHz": 1.69}}}, "structure": {"cell": {"a": 10.874, "b": 6.277, "c": 13.126, "beta": 105.95}, "sites": [["Y", "8f", 0.1188, 0.0842, 0.1061], ["Y", "8f", 0.215, 0.0822, 0.3939], ["Sc", "8f", 0.0496, 0.4181, 0.9029], ["C", "4c", 0.25, 0.25, 0], ["C", "8f", 0.079, 0.2631, 0.5], ["S", "4e", 0, 0.9007, 0.25], ["S", "8f", 0.159, 0.4242, 0.2503]], "relaxed_in": "r²SCAN", "starting_structure": "a calculated one from the Open Quantum Materials Database"}, "ground_state": {"method": "r²SCAN", "program": "dft", "energy_above_hull_meV_per_atom": 51, "magnetic_order": "none"}, "notes_on_the_results": {"notes": ["The remaining notes are on the crystal's structure and ground state.", "In r²SCAN, a gap as narrow as this crystal's is often half the real one, or less."]}, "run_times": {"this_property": ["r²SCAN single point with electric field gradients (24 atoms, 100 k-points): 8 s on 16 vCPUs (AMD EPYC)."]}}